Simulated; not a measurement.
{"formula": "La3YBi5", "space_group": "P6_3/mcm", "property": "relaxed structure and formation energy", "method": {"name": "r²SCAN+rVV10", "program": "our DFT code"}, "notes": ["A learned potential took the relaxation's first steps, and DFT finished it. No distortion of lower symmetry was looked for, except any that an order of spins or orbitals brings, so the crystal may be unstable against one.", "The values with spin–orbit coupling rest on a further run, with no atom moved. All the others leave it out. In our tests on six compounds, our DFT code and VASP differed by 0.01 eV per atom on average in the coupling's effect on the formation energy.", "The hull is built from a list of measured and predicted phases of these elements, in the same method. Most of those were relaxed by a learned potential and then loosely by DFT, which in a few left the potential's cell as it was.", "In our tests the cohesive energies of 22 transition metals missed by 0.4 eV per atom on average, and a compound carries its elements' errors in proportion.", "Without spin–orbit coupling, which lowers free atoms of Tl, Pb, Bi and Po, the cohesive energy is too high.", "The states at the Fermi level are averaged over about 0.1 eV.", "A label such as Bi1 counts that element's sites, in the structure's order.", "The formation energy is relative to double hcp La, hcp Y (ferromagnetic in r²SCAN+rVV10, unlike the real metal; the moments lower that metal by about 40 meV per Y atom) and rhombohedral Bi.", "Our list of phases has no other structure of this formula, so none was compared."], "structure": {"cell": {"a": 9.871, "c": 6.683}, "sites": [["La", "6g", 0.3827, 0, 0.25], ["Y", "2b", 0, 0, 0], ["Bi", "4d", "1/3", "2/3", 0], ["Bi", "6g", 0.7312, 0, 0.25]], "relaxed_in": "r²SCAN+rVV10", "before_relaxation": {"source": "a guess, made by putting other elements into another crystal's structure, and relaxing or resizing it with learned potentials", "space_group": "P6_3/mcm", "cell": {"a": 9.92, "c": 6.75}, "sites": [["La", "6g", 0.3863, 0, 0.25], ["Y", "2b", 0, 0, 0], ["Bi", "4d", "1/3", "2/3", 0], ["Bi", "6g", 0.7316, 0, 0.25]]}}, "values": {"formation_energy_eV_per_atom": -1.091, "energy_above_hull_meV_per_atom": 38, "cohesive_energy_eV_per_atom": 4.4, "band_gap_eV": 0.0, "states_at_fermi_level_per_eV_per_atom": 0.37, "unenhanced_sommerfeld_coefficient_mJ_per_K2_per_mol_of_atoms": 0.86, "density_g_per_cm3": 9.13, "volume_Å3_per_atom": 31.33, "magnetic_order": "none", "formation_energy_with_spin_orbit_eV_per_atom": -1.105, "band_gap_with_spin_orbit_eV": 0.0, "states_at_fermi_level_with_spin_orbit_per_eV_per_atom": 0.34, "dimensions_of_bonding": 3, "is_polar": false, "nearest_neighbours_Å": {"Y–Bi": 3.14, "Bi–Bi": 3.34, "La–Bi": 3.36}, "neighbours": {"La": "9 Bi at 3.36 to 3.53 Å", "Y": "6 Bi at 3.14 Å and 2 Y at 3.34 Å", "Bi1": "2 Bi at 3.34 Å and 6 La at 3.50 Å", "Bi2": "2 Y at 3.14 Å and 5 La (2 at 3.36, 1 at 3.44 and 2 at 3.53 Å)"}, "lowest_mixture_of_other_formulas": [{"formula": "LaBi", "space_group": "Fm-3m", "share_of_atoms": 0.444, "formation_energy_eV_per_atom": -1.305, "structure_is_from": "the Materials Project"}, {"formula": "LaBi2", "space_group": "C2/m", "share_of_atoms": 0.333, "formation_energy_eV_per_atom": -0.887, "structure_is_from": "our own calculations"}, {"formula": "YBi", "space_group": "Fm-3m", "share_of_atoms": 0.222, "formation_energy_eV_per_atom": -1.141, "structure_is_from": "the Materials Project"}], "energy_above_that_mixture_meV_per_atom": 38}, "notes_on_the_results": {"notes": ["The relaxed crystal is itself among the listed phases, one built by analogy with a form of La₃ScBi₅.", "No lower state came from starting with parallel spins."], "on_the_method": {"known_error": "On compounds with a large volume per atom in our tests, it missed measured formation enthalpies by 0.06 eV per atom and volumes by 1.7% on average. Its competing phases and elements may have used any of our builds. Put on one zero, their energies agreed within 0.13 meV per atom in nine of ten, but about one magnetic run in fifty ended in another state."}}, "run_times": {"relaxation_and_ground_state": ["The learned potential PET-MAD, first guess at the structure, which DFT may not use (18 atoms): 11 s on 4 vCPUs (AMD EPYC).", "Our DFT code, r²SCAN+rVV10 single point, 2 runs (18 atoms): 23 s (96 k-points, light settings) and 34 s (36 k-points, spin-polarised) on 4 vCPUs (AMD EPYC).", "Our DFT code, r²SCAN+rVV10 single point, 3 runs (18 atoms): from 15 s (200 k-points) to 16 s (96 k-points, spin-polarised, light settings) on 16 vCPUs (AMD EPYC), summing to 46 s.", "Our DFT code, r²SCAN+rVV10 relaxation (18 atoms, 96 k-points, 5 steps): 18 s on 16 vCPUs (AMD EPYC).", "Our DFT code, r²SCAN+rVV10 single point with band energies (18 atoms, 96 k-points, bands at 68 k-points): 34 s on 16 vCPUs (AMD EPYC).", "Our DFT code, r²SCAN+rVV10 single point with density of states (18 atoms, 45 k-points, 360-point k-mesh for the density of states): 21 s on 16 vCPUs (AMD EPYC).", "Our DFT code, r²SCAN+rVV10+SOC single point with density of states (18 atoms, 45 k-points, 360-point k-mesh for the density of states): 46 s on 16 vCPUs (AMD EPYC).", "Together these used 49 vCPU-minutes."]}}